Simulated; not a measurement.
{"material": "amorphous Ge₃₆S₆₄", "nominal_atomic_percent": {"Ge": 36.0, "S": 64.0}, "how_its_cells_were_made": "A learned potential (a NEP) cooled 6 melts of about 100 atoms (starting temperature 1200 K) at 0.7 K/ps, under 0.3 GPa, and another, PET-MAD, annealed them. VASP, in r²SCAN+rVV10 without spin, then relaxed each glass's atoms and volume at 0 K. The melts were cooled under a load, which was chosen to bring six trial glasses near their measured densities. So fast a quench leaves more disorder than a real glass has, and the composition may really crystallise or unmix.", "cells": 6, "density": {"method": "The volume that VASP's r²SCAN+rVV10 gave after the learned potential's quench.", "known_error": "It was about 4% under the measured density in 32 chalcogenide glasses and films.", "g_per_cm3": 2.88}, "thermal_conductivity": {"method": "Calculated by the harmonic theory of Allen and Feldman, in r²SCAN+rVV10 without spin, by our plane-wave PAW DFT code. That relaxed each cell's atoms again at its volume, to 0.003 eV/Å, and found its force constants by perturbation theory, at 300 eV and Γ. They were interpolated to 4×4×4 wavevectors, with the long-ranged forces of the Born charges. A mode's diffusivity sums its couplings to the others by the heat flux, and we gave that sum's delta function a Gaussian's standard deviation of 0.6 to 0.61 meV, which is four spacings of the lower half of the modes. The modes have Bose–Einstein statistics, and the structure is frozen at every temperature. Anharmonicity, the long free paths of sound waves, any electrons' heat and a film's interfaces are left out.", "known_error": "It usually reads low, and it failed its check on changes. For about 35 chalcogenide glasses and films at room temperature, it gave a median of about 0.75 of the measured value, and 0.6 to 1.15 for eight in ten. Most bulk selenides read about 0.7, as did Ge₂Sb₂Te₅, the best-measured film, while one laboratory's films and two Te-rich glasses mostly read high. It followed the changes among bulk Ge–Ga–Se glasses, but among like tellurides it did worse than assuming none. Other temperatures are unchecked, and many such glasses soften or crystallise below 600 K.", "numerical_tests": "In tests on about ten chalcogenide cells, another k-point moved the value at 300 K by up to 4%, and the recommended 500 eV by about 1% at most. Leaving out the Born charges' forces lowered it by 2 to 6%. VASP's force constants, with our own sum, gave 7% more in one cell. Twice the atoms moved GeSe₂'s by −1 ± 3%.", "cautions": ["Some of these results are doubtful; see the notes after them."], "at_300_k_w_per_m_k": 0.238, "its_standard_error_over_the_cells": 0.005, "by_cell_at_300_k_w_per_m_k": {"1": 0.239, "2": 0.243, "3": 0.258, "4": 0.217, "5": 0.237, "6": 0.235}, "thermal_diffusivity_at_300_k_mm2_per_s": 0.175, "by_temperature_w_per_m_k": {"100 K": 0.184, "150 K": 0.21, "200 K": 0.224, "250 K": 0.233, "300 K": 0.238, "400 K": 0.244, "500 K": 0.247, "600 K": 0.249}, "notes_on_the_results": {"cautions": ["In cell 1, some interpolated modes away from Γ are imaginary, and are left out."]}}, "minimum_thermal_conductivity": {"method": "Cahill and Pohl's formula, for comparison, with the speeds of sound from Voigt's averages of VASP's r²SCAN+rVV10 elastic constants. For those a learned potential proposed how the ions follow a strain.", "known_error": "It reads high. For about 35 chalcogenides, the value at 300 K was a median 1.3 times the measured one, and 1.1 to 2.1 for eight in ten. Such cells' Young's moduli average about 14% under the measured ones, so the speeds are probably a little low.", "longitudinal_and_transverse_speeds_km_per_s": [2.95, 1.65], "at_300_k_w_per_m_k": 0.38, "at_high_temperature_w_per_m_k": 0.39}, "thermodynamics": {"method": "Our harmonic sums over the same r²SCAN+rVV10 modes of our DFT code, at constant volume.", "known_error": "They weren't checked against measurements. They leave out anharmonicity, expansion, the glass transition and the configurational entropy.", "heat_capacity_j_per_g_k": {"100 K": 0.272, "150 K": 0.36, "200 K": 0.417, "250 K": 0.451, "300 K": 0.473, "400 K": 0.498, "500 K": 0.51, "600 K": 0.518}, "vibrational_entropy_at_300_k_j_per_k_and_mole_of_atoms": 30.7, "zero_point_energy_mev_per_atom": 41.8}, "vibrations": {"method": "Our sums over the same harmonic r²SCAN+rVV10 modes and Allen–Feldman diffusivities of our DFT code, with the cells pooled. A participation ratio is 1 where all atoms share a mode's energy equally.", "known_error": "They weren't checked against measurements. In four cells of various glasses, VASP's wavenumbers agreed within about 5 cm⁻¹ (root mean square). So small a cell describes the lowest band poorly, and overstates a localised mode's participation ratio.", "columns": ["per cent of the modes", "their mean diffusivity in mm²/s", "per cent of the conductivity at 300 K", "their mean participation ratio at Γ", "per cent of the infrared intensity at Γ, by the Born charges of every cell"], "by_wavenumber_per_cm": {"0 to 50": [7.4, 0.539, 25.6, 0.45, 0.2], "50 to 100": [15.2, 0.299, 29.0, 0.46, 1.2], "100 to 150": [18.4, 0.18, 20.8, 0.43, 5.0], "150 to 200": [11.9, 0.123, 8.9, 0.34, 5.7], "200 to 250": [4.5, 0.051, 1.3, 0.15, 3.0], "250 to 300": [3.4, 0.017, 0.3, 0.05, 8.1], "300 to 350": [10.8, 0.053, 3.0, 0.15, 28.9], "350 to 400": [15.8, 0.09, 7.1, 0.26, 33.3], "400 to 450": [12.4, 0.069, 4.0, 0.22, 14.2], "450 to 500": [0.3, 0.012, 0.0, 0.05, 0.4]}}, "dielectric_response": {"method": "Perturbation theory in r²SCAN+rVV10 by our DFT code, on one shifted k-point, with the ions' part from the harmonic modes at Γ. One soft mode can dominate that part in a cell, so these are medians over every cell.", "known_error": "These weren't checked against measurements, and defect levels in a quenched cell's gap can inflate them. In 99 chalcogenide cells the electronic constant was a median 6% above that of a method in VASP, and the static one 9%.", "electronic_dielectric_constant": 5.1, "static_dielectric_constant": 7.81, "mean_born_charges_e": {"Ge": 2.48, "S": -1.39}}, "run_times": ["r²SCAN+rVV10 relaxation, perturbation theory with a field and Allen–Feldman sums in our DFT code, 6 runs (100 atoms): 572 to 934 s each on 16 vCPUs (AMD EPYC)."]}